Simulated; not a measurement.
{"property": "formation energy and charge levels of a defect in a 2D semiconductor or insulator", "host": "monolayer MoSSe (Janus 2H)", "formula": "MoSSe", "defect": "an adatom of O on the S face", "symbol": "O_ad", "series": ["Adatoms on the S face, in monolayer MoSSe, with what is put in changing", "Monolayers with O as an adatom, with the host changing"], "method": "Plane-wave PAW DFT in our DFT code, on a free-standing monolayer that repeats only in its plane, with no symmetry and no vibrations. r²SCAN+rVV10 made 84 rough relaxations in a cell of 48 sites at one k-point, from different sites, remade bonds, random moves and net spins, and from the lowest neutral shapes among 120 relaxations in the learned potential PET-MAD and in another. r²SCAN+rVV10 relaxed the lowest few at each charge in the main cell of 108 sites at Γ, and HSE06, which has no dispersion here, relaxed the lowest few of those, and each charge's shape at the next. r²SCAN+rVV10 also tried HSE06's lowest. rev-vdW-DF2 relaxed only r²SCAN+rVV10's lowest, or failing that HSE06's. Each of these three functionals has its own lattice, which is held. Forces were brought under 0.025 eV/Å. The charges from −2 to +2 were tried. The screened hybrid is a single point on HSE06's structure. It is r²SCAN with a share of exact exchange that follows the sheet's calculated screening, from 6% at short range to 100% at long range. Spin–orbit coupling is only in the values that name it, which are single points with any moment along the normal. Each listed charge's lowest state in the main cell was tested by our DFT code's search for lower electronic states. A charged cell is corrected to a lone defect by our own form of the dielectric-slab correction (after Komsa and others, Phys. Rev. X 4, 031044), with r²SCAN+rVV10's static polarisabilities and the far atoms' potentials.", "lab_check_and_known_error": "This kind missed its lab check for levels, sites and ionisation energies, and passed it for the type of doping. The levels were measured by tunnelling in Mo and W dichalcogenides on substrates, while these sheets are free, and are themselves uncertain by 0.1 to 0.35 eV. With spin–orbit shifts added, HSE06's one-electron levels missed 21 measured depths by 0.30 eV on average (14% of the gap, against a mark of 10%), mostly by being shallower, and ordered 87% of clearly different pairs rightly. Its charge transition levels missed 12 by 0.29 eV (15%), the screened hybrid's by 0.27 (14%), and both ordered only 55% rightly. HSE06 had the measured type of doping in 24 of 26 cases, and the site, shape or spin in 10 of 14, some of them measured on thicker crystals, and two hosts' ionisation energies missed by 3% on average. Before doubtful measurements were set aside those were 25 of 29, 10 of 15 and, for three hosts, 6%. No formation energy was checked against a measurement. In r²SCAN+rVV10, and mostly in Mo and W dichalcogenides, a cell about twice as large moved formation energies and levels by 0.02 eV on average (under 1% of the mean energy or gap), though a shallow carrier's can move by 0.2. In that functional VASP repeated 49 formation energies to 0.02 eV on average (0.7% of their mean size), and 99 levels to under 0.01 eV (0.3% of the gap). In 59 cases from across this kind, a search with three times the starts found an HSE06 state that was over 0.1 eV lower (4% of a typical gap) at 10 of 195 charges, by up to 0.85 eV, though at none in a Mo or W dichalcogenide.", "definitions": "A defect counts as named while its guests stay near their sites and no other atom leaves its own by most of a bond. Other defects of the same atoms, such as swaps, weren't searched in full. Charge transition levels are thermodynamic, between the lowest shapes and spins found at each charge, and include the weakly screened energy of charging a sheet in vacuum. Of the band gaps, only the screened hybrid's and G₀W₀'s have that energy too, so a level just beyond another method's edge (a negative depth) can be inside a free sheet's gap. The screened hybrid's depths can be a few tenths of an eV too large, as its gap is mostly wider than G₀W₀'s and lacks spin–orbit coupling. A substrate or a dielectric would narrow the gap, and make donors and acceptors shallower. A carrier spreads over the cell if its mean weight on the outer half of the atoms is over 60% of that on all. A charge that is only such a carrier isn't counted, and a method that doesn't hold a charge has no value for its levels. A defect that is positive at mid-gap acts as a donor, and one that is negative as an acceptor, while a neutral one may still be a deep trap. There two charges are given where a level lies within 0.1 eV, and a neutral defect's spread carrier counts as given up. The screening length is 2π times the in-plane polarisability. One-electron levels are Kohn–Sham eigenvalues above that method's valence band, aligned by the far atoms with no charge correction. They're among the ten bands on either side of the last filled one, less those that spread over the cell. Without spin or spin–orbit coupling each holds two electrons. HSE06's solid reservoirs have r²SCAN+rVV10's cells, which are scaled to its own minimum unless they hold layers, chains or molecules. In a limit that is rich in one of the host's elements, the monolayer sets the other's, and no further compound is considered. A method in which the monolayer is unstable against its elements has no such limits. Heights count from the bent sheet, and nearest atoms are in Å from the defect's middle, with z along the normal. Moments are Hirshfeld's. A small v is a vacancy.", "notes": ["In r²SCAN+rVV10 the level to the charge +2 lies well inside the valence band, and isn't listed.", "At the charge +1, HSE06 didn't hold a further hole at the defect.", "At the charge -1, HSE06 didn't hold a further electron at the defect.", "In HSE06 the level to the charge -2 lies well inside the conduction band, and isn't listed."], "host_values": {"vacuum": "Energies count from the mean of the two faces' vacuum levels. In HSE06 that of the S face, at positive z, lies 0.78 eV above the Se face's.", "lattice_constants_Å": {"HSE06": [3.215], "r²SCAN+rVV10": [3.237], "rev-vdW-DF2": [3.236]}, "bonds_in_HSE06_Å": {"Mo–S": [2.4], "Mo–Se": [2.5]}, "band_gap_eV": {"HSE06": 2.1, "screened hybrid": 2.59, "r²SCAN+rVV10": 1.67, "rev-vdW-DF2": 1.61, "r²SCAN+rVV10 with spin–orbit coupling": 1.6, "G₀W₀ from r²SCAN, on HSE06's structure": 2.33}, "valence_band_from_the_vacuum_eV": {"HSE06": -6.07, "screened hybrid": -6.33, "r²SCAN+rVV10": -5.88, "rev-vdW-DF2": -5.86, "r²SCAN+rVV10 with spin–orbit coupling": -5.82}, "static_screening_length_in_r²SCAN+rVV10_Å": 46.3, "formation_energy_eV_per_formula_unit": {"HSE06": -2.58, "r²SCAN+rVV10": -2.38, "rev-vdW-DF2": -2.23}}, "formation_energy_when_neutral_eV": {"from O₂ gas": {"HSE06": -0.34, "r²SCAN+rVV10": -0.57, "rev-vdW-DF2": -0.58}}, "energy_released_as_the_free_neutral_atom_joins_the_sheet_eV": {"HSE06": 3.06, "r²SCAN+rVV10": 3.4, "rev-vdW-DF2": 3.66}, "charge_with_the_Fermi_level_at_mid_gap": {"HSE06": "0", "screened hybrid": "0", "r²SCAN+rVV10": "0", "rev-vdW-DF2": "0"}, "charges_stable_within_the_gap": {"HSE06": [0], "screened hybrid": [0]}, "charge_transition_levels": [], "agreement_of_the_methods": "HSE06, r²SCAN+rVV10 and rev-vdW-DF2 agree on the sign of the formation energy from the elements, and span 0.24 eV, or 41% of the largest. HSE06, screened hybrid, r²SCAN+rVV10 and rev-vdW-DF2 agree on its charge at mid-gap.", "states": [{"charge": 0, "method": "HSE06", "net_spin_μB": 0, "structure": "One O lies 1.38 Å beyond the sheet's outer plane of atoms, in line with a site of S along the normal, with 1 S at 1.46 Å.", "Bader_charges_e": ["O -1.25"], "one_electron_levels_in_the_gap_eV": {"HSE06": [], "r²SCAN+rVV10 with spin–orbit coupling": []}, "nearest_atoms": ["O 0.00 0.00 2.96", "S 0.00 0.00 1.49", "Mo 1.63 0.94 0.06", "Mo -1.64 0.94 0.06", "Mo 0.00 -1.89 0.06", "S 3.21 0.00 1.59", "S 1.61 -2.78 1.59", "S 1.61 2.78 1.59", "S -1.61 -2.78 1.59", "S -3.21 0.00 1.59", "S -1.61 2.78 1.59"]}], "lowest_neutral_shapes_of_the_search": [{"method": "r²SCAN+rVV10, roughly, in the small cell", "above_the_lowest_eV": 0.0, "net_spin_μB": 0, "structure": "One O lies 1.39 Å beyond the sheet's outer plane of atoms, in line with a site of S along the normal, with 1 S at 1.47 Å."}, {"method": "r²SCAN+rVV10, roughly, in the small cell", "above_the_lowest_eV": 1.1, "net_spin_μB": 0, "structure": "One O lies 0.44 Å beyond the sheet's outer plane of atoms, with 1 S at 1.57 Å and 1 Mo at 2.12 Å. Of the host's atoms, these have drawn apart: Mo–S from 2.41 to 3.06 Å."}, {"method": "r²SCAN+rVV10, roughly, in the small cell", "above_the_lowest_eV": 1.66, "net_spin_μB": 0, "structure": "One O lies 1.49 Å from the sheet's middle plane, with 1 S at 1.66 Å and 2 Mo at 2.12 Å. Of the host's atoms, these have drawn apart: Mo–S from 2.41 to 3.15 Å and Mo–S from 2.41 to 3.16 Å."}], "run_times": ["r²SCAN+rVV10 single point in our DFT code (48 atoms): 18 s on 4 vCPUs (AMD EPYC).", "r²SCAN+rVV10 rough relaxations of the search, up to eight in turn, in our DFT code, 14 runs (49 atoms): 50 to 1,227 s each on 4 vCPUs (AMD EPYC, Intel Xeon).", "relaxations with a learned potential, and not DFT (49 atoms): 7 s on one shared H100.", "relaxations with the learned potential PET-MAD, and not DFT (49 atoms): 141 s on 16 vCPUs (AMD EPYC).", "r²SCAN+rVV10 single point in our DFT code, 3 runs (108 to 109 atoms): 34 to 66 s each on 16 vCPUs (AMD EPYC).", "r²SCAN+rVV10 relaxation in our DFT code, 8 runs (109 atoms): 73 to 375 s each on 16 vCPUs (AMD EPYC, Intel Xeon).", "HSE06 single point in our DFT code (108 atoms): 14 s on one H200.", "HSE06 relaxation in our DFT code (109 atoms): 12 s on one H200.", "HSE06 relaxation in our DFT code, 3 runs (109 atoms): 19 to 30 s each on one H100.", "HSE06 relaxation in our DFT code (109 atoms): 2,012 s on 16 vCPUs (AMD EPYC).", "HSE06 search for a lower electronic state in our DFT code (109 atoms): 51 s on one H200.", "r²SCAN+rVV10 search for a lower electronic state in our DFT code (109 atoms): 446 s on 16 vCPUs (AMD EPYC).", "screened hybrid single point in our DFT code (108 atoms): 28 s on one H200.", "screened hybrid single point with a search for a lower electronic state in our DFT code (109 atoms): 43 s on one H200.", "rev-vdW-DF2 single point in our DFT code (108 atoms): 40 s on 16 vCPUs (AMD EPYC).", "rev-vdW-DF2 relaxation with a search for a lower electronic state in our DFT code, 2 runs (109 atoms): 116 to 411 s each on 16 vCPUs (Intel Xeon).", "r²SCAN+rVV10 spin–orbit single point in our DFT code (108 atoms): 14 s on one H200.", "r²SCAN+rVV10 spin–orbit single point with a search for a lower electronic state in our DFT code (109 atoms): 19 s on one H200.", "HSE06 search for a lower electronic state in our DFT code (109 atoms): 227 s on one H100.", "screened hybrid single point with a search for a lower electronic state in our DFT code (109 atoms): 62 s on one H100."]}